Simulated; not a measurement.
{"formula": "Sc6Pd5Al", "space_group": "Cmmm", "property": "core-level shift in X-ray photoemission", "of": {"line": "Al 2p", "reference": "aluminium, in space group 225"}, "method": {"name": "r²SCAN without spin–orbit coupling, with a core electron lifted to the Fermi level on one atom in a supercell of 72 atoms, and the valence electrons relaxed (ΔSCF). Our own script subtracts the reference crystal's result", "program": "VASP 6.6.1", "known_error": "In our tests on 43 lines of metals it missed the measured shifts by 0.3 eV on average, and Pd's and Pt's in intermetallics were about 0.6 too high."}, "notes": ["A positive shift is a higher binding energy than the reference's. The initial-state part is from the level's depth in the ground state, and the screening part is positive where the hole is screened less well than in the reference. Satellites, vibrations and surfaces are left out.", "The level's depth is from the crystal's own cell, and the screening part from two runs of the supercell with the same settings, with the hole and without. There the hole's atom is a species of its own, and the others may have softer PAW files.", "The reference was calculated at its measured structure."], "structure": {"cell": {"a": 4.664, "b": 14.142, "c": 6.621}, "sites": [["Sc", "4k", 0, 0, 0.2388], ["Sc", "8n", 0, 0.3298, 0.251], ["Pd", "2b", 0.5, 0, 0], ["Pd", "4i", 0, 0.1705, 0], ["Pd", "4j", 0, 0.1479, 0.5], ["Al", "2c", 0.5, 0, 0.5]], "relaxed_in": "r²SCAN", "starting_structure": "a calculated one from the Alexandria database"}, "values": {"binding_energy_from_the_fermi_level_eV": 71.71, "binding_energy_shift_eV": -0.99, "initial_state_part_eV": -0.94, "screening_part_eV": -0.05, "counted_from": "the Fermi level", "reference_counted_from": "the Fermi level"}, "ground_state": {"method": "r²SCAN", "program": "our DFT code", "energy_above_hull_meV_per_atom": 16, "magnetic_order": "none"}, "repeats": [{"of": "a core-hole calculation", "report": ["Binding energies of Al 2p3/2 by our DFT code in r²SCAN, with a hole in the same supercell and on the same scale: Al 71.80 eV. Their zero is corrected by VASP's finer mesh of k-points, so this doesn't check where that lies. Less VASP's initial-state estimate, they leave a mean screening shift of +0.05 eV. Whether the crystal is treated as a metal is taken from VASP.", "The second screening shift is our DFT code's whole shift less VASP's initial-state estimate, so it includes any difference between the codes' ground-state levels."], "run_times": {"this_calculation": ["Our DFT code, r²SCAN ΔSCF core-level binding energy from a ground state and a core-hole run, 2 runs: 6 s (27 atoms, 4×4×4 k-mesh) and 2.7 min (72 atoms, 3×3×3 k-mesh) on 16 vCPUs (AMD EPYC)."]}}], "run_times": {"this_property": ["Its runs, timed or not, include those on its reference."]}}